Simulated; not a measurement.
{"material": "amorphous Sr₀.₈Y₀.₂O₁.₁ on GaN", "family": "amorphous insulators on GaN and silicon carbide", "design": {"channel": "GaN", "host": "Sr", "guest": "Y", "share": 0.2, "nitrogen": 0}, "what": "one periodic stack of amorphous Sr₀.₈Y₀.₂O₁.₁ and GaN(0001), with two interfaces", "formula": "Ga120Sr40Y10H18N120O64", "method": "Quenched from the melt with the learned potential PET-MAD, and partly relaxed in r²SCAN with the channel's inner planes held. The barriers use this stack's line-up, HSE06 edges for the channel, and dielectric-dependent PBE0 edges for the vibrating glass. The channel is two mirrored halves, whose backs are capped with hydrogen and face each other across a gap.", "check_against_measurements": {"summary": "Barriers for holes were compared with 18 photoemission values from three groups, mostly of simple oxides on GaN. A change of insulator within one group's values was 0.63 eV off, against 1.03 eV for predicting no change, but among the metal oxides alone it was hardly better than predicting no change. Barriers for electrons failed the same check (1.6 eV off, no better than no change), and oxynitrides, the interface's own dipole and the other properties are unchecked.", "properties": {"barrier for holes": {"bar": "missed, with an error in a change of 0.63 eV, where 0.5 was allowed and predicting no change gives 1.03", "least_change_taken_as_resolved": "0.65 eV"}}, "failed": {"barrier for electrons": "an error in a change of 1.63 eV, against a bar of 0.50 and 1.60 for predicting no change"}}, "known_limit": "Against 12 measured cases on GaN and SiC, ten of this method's conduction edges were within about 0.8 eV, as often high as low. MgO's was about 3 eV too low, and that of an oxide of Al and Ti 1.5 eV too high. So a change in the barrier for electrons between insulators was no better than predicting none.", "caveats": ["By our own rule, a cell is partly crystallised if its cations' strongest Bragg peak is over half a perfect crystal's. Glassy ones have 0.15 to 0.4 of it, and some lie between.", "The hybrid's gaps of these glasses can miss those of real films by about 2 eV either way. Silica's is 9.9 eV against a measured 8.9 (Afanas'ev and Stesmans, 2000), and MgO's barriers on GaN are 2.3 eV for holes and 0.1 for electrons, against a measured 1.2 and 2.8 (Supardan and colleagues, 2019)."], "quench_ps": 13.8, "partly_crystallised": false, "strongest_bragg_peak_of_the_cations": 0.39, "barriers_ev": {"electrons": 1.121, "holes": 0.175}, "r2scan_gap_at_one_k_point_ev": 1.716, "largest_force_left_ev_angstrom": 0.107, "structure_from_learned_potential": {"lattice_angstrom": [[9.567, 5.524, 0.0], [-9.567, 5.524, 0.0], [0.0, 0.0, 52.506]], "sites_fractional": [["Ga", 0.0081, 0.4936, 0.5355], ["Ga", 0.1613, 0.8255, 0.5369], ["Ga", 0.0014, 0.009, 0.5357], ["Ga", 0.1675, 0.3329, 0.528], ["Ga", 0.338, 0.6737, 0.5356], ["Ga", 0.3381, 0.1626, 0.5361], ["Ga", 0.4879, 0.4884, 0.5368], ["Ga", 0.6751, 0.8267, 0.536], ["Ga", 0.5014, 0.9982, 0.5289], ["Ga", 0.6682, 0.3394, 0.5377], ["Ga", 0.8306, 0.6652, 0.527], ["Ga", 0.8255, 0.1581, 0.536], ["N", 0.1669, 0.6652, 0.5225], ["N", 0.3286, 0.9901, 0.5224], ["N", 0.1737, 0.1676, 0.5218], ["N", 0.3316, 0.5043, 0.5218], ["N", 0.5104, 0.8346, 0.5222], ["N", 0.5003, 0.3305, 0.5229], ["N", 0.6571, 0.6531, 0.5213], ["N", 0.8331, 0.9971, 0.5221], ["N", 0.6647, 0.1716, 0.5226], ["N", 0.8409, 0.5, 0.523], ["N", 0.9997, 0.8374, 0.523], ["N", 0.9946, 0.3233, 0.5216], ["Ga", 0.1668, 0.6668, 0.4856], ["Ga", 0.3315, 0.9988, 0.4848], ["Ga", 0.1679, 0.1654, 0.4845], ["Ga", 0.3351, 0.5023, 0.4845], ["Ga", 0.5015, 0.8322, 0.4847], ["Ga", 0.5003, 0.3332, 0.4859], ["Ga", 0.6631, 0.665, 0.4843], ["Ga", 0.8331, 0.9996, 0.4854], ["Ga", 0.6678, 0.1691, 0.485], ["Ga", 0.8341, 0.4975, 0.4848], ["Ga", 0.0024, 0.8362, 0.4848], ["Ga", 0.9978, 0.3318, 0.4844], ["N", 0.0, 0.5, 0.4727], ["N", 0.1667, 0.8333, 0.4727], ["N", 0.0, 0.0, 0.4727], ["N", 0.1667, 0.3333, 0.4727], ["N", 0.3333, 0.6667, 0.4727], ["N", 0.3333, 0.1667, 0.4727], ["N", 0.5, 0.5, 0.4727], ["N", 0.6667, 0.8333, 0.4727], ["N", 0.5, 0.0, 0.4727], ["N", 0.6667, 0.3333, 0.4727], ["N", 0.8333, 0.6667, 0.4727], ["N", 0.8333, 0.1667, 0.4727], ["Ga", 0.0, 0.5, 0.4354], ["Ga", 0.1667, 0.8333, 0.4354], ["Ga", 0.0, 0.0, 0.4354], ["Ga", 0.1667, 0.3333, 0.4354], ["Ga", 0.3333, 0.6667, 0.4354], ["Ga", 0.3333, 0.1667, 0.4354], ["Ga", 0.5, 0.5, 0.4354], ["Ga", 0.6667, 0.8333, 0.4354], ["Ga", 0.5, 0.0, 0.4354], ["Ga", 0.6667, 0.3333, 0.4354], ["Ga", 0.8333, 0.6667, 0.4354], ["Ga", 0.8333, 0.1667, 0.4354], ["N", 0.1667, 0.6667, 0.4233], ["N", 0.3333, 1.0, 0.4233], ["N", 0.1667, 0.1667, 0.4233], ["N", 0.3333, 0.5, 0.4233], ["N", 0.5, 0.8333, 0.4233], ["N", 0.5, 0.3333, 0.4233], ["N", 0.6667, 0.6667, 0.4233], ["N", 0.8333, 1.0, 0.4233], ["N", 0.6667, 0.1667, 0.4233], ["N", 0.8333, 0.5, 0.4233], ["N", 0.0, 0.8333, 0.4233], ["N", 1.0, 0.3333, 0.4233], ["Ga", 0.1667, 0.6667, 0.386], ["Ga", 0.3333, 1.0, 0.386], ["Ga", 0.1667, 0.1667, 0.386], ["Ga", 0.3333, 0.5, 0.386], ["Ga", 0.5, 0.8333, 0.386], ["Ga", 0.5, 0.3333, 0.386], ["Ga", 0.6667, 0.6667, 0.386], ["Ga", 0.8333, 1.0, 0.386], ["Ga", 0.6667, 0.1667, 0.386], ["Ga", 0.8333, 0.5, 0.386], ["Ga", 0.0, 0.8333, 0.386], ["Ga", 1.0, 0.3333, 0.386], ["N", 0.0, 0.5, 0.3738], ["N", 0.1667, 0.8333, 0.3738], ["N", 0.0, 0.0, 0.3738], ["N", 0.1667, 0.3333, 0.3738], ["N", 0.3333, 0.6667, 0.3738], ["N", 0.3333, 0.1667, 0.3738], ["N", 0.5, 0.5, 0.3738], ["N", 0.6667, 0.8333, 0.3738], ["N", 0.5, 0.0, 0.3738], ["N", 0.6667, 0.3333, 0.3738], ["N", 0.8333, 0.6667, 0.3738], ["N", 0.8333, 0.1667, 0.3738], ["Ga", 0.0, 0.5, 0.3365], ["Ga", 0.1667, 0.8333, 0.3365], ["Ga", 0.0, 0.0, 0.3365], ["Ga", 0.1667, 0.3333, 0.3365], ["Ga", 0.3333, 0.6667, 0.3365], ["Ga", 0.3333, 0.1667, 0.3365], ["Ga", 0.5, 0.5, 0.3365], ["Ga", 0.6667, 0.8333, 0.3365], ["Ga", 0.5, 0.0, 0.3365], ["Ga", 0.6667, 0.3333, 0.3365], ["Ga", 0.8333, 0.6667, 0.3365], ["Ga", 0.8333, 0.1667, 0.3365], ["N", 0.1667, 0.6667, 0.3243], ["N", 0.3333, 1.0, 0.3243], ["N", 0.1667, 0.1667, 0.3243], ["N", 0.3333, 0.5, 0.3243], ["N", 0.5, 0.8333, 0.3243], ["N", 0.5, 0.3333, 0.3243], ["N", 0.6667, 0.6667, 0.3243], ["N", 0.8333, 1.0, 0.3243], ["N", 0.6667, 0.1667, 0.3243], ["N", 0.8333, 0.5, 0.3243], ["N", 0.0, 0.8333, 0.3243], ["N", 1.0, 0.3333, 0.3243], ["H", 0.3333, 1.0, 0.3049], ["H", 0.1667, 0.1667, 0.3049], ["H", 0.3333, 0.5, 0.3049], ["H", 0.5, 0.8333, 0.3049], ["H", 0.6667, 0.6667, 0.3049], ["H", 0.6667, 0.1667, 0.3049], ["H", 0.8333, 0.5, 0.3049], ["H", 0.0, 0.8333, 0.3049], ["H", 1.0, 0.3333, 0.3049], ["Ga", 0.0137, 0.5035, 0.9969], ["Ga", 0.1629, 0.84, 0.9978], ["Ga", 0.0002, 0.9981, 0.011], ["Ga", 0.1631, 0.3232, 0.9977], ["Ga", 0.3339, 0.6659, 0.0075], ["Ga", 0.3478, 0.1718, 0.9975], ["Ga", 0.4956, 0.505, 0.9974], ["Ga", 0.6805, 0.8369, 0.9981], ["Ga", 0.4959, 0.9883, 0.9977], ["Ga", 0.6676, 0.334, 0.0072], ["Ga", 0.8278, 0.6536, 0.9974], ["Ga", 0.8323, 0.1721, 0.998], ["N", 0.1697, 0.676, 0.0122], ["N", 0.3355, 1.0, 0.0111], ["N", 0.1752, 0.1635, 0.0126], ["N", 0.3253, 0.4929, 0.0125], ["N", 0.5086, 0.83, 0.0124], ["N", 0.5033, 0.3428, 0.0126], ["N", 0.6673, 0.6649, 0.0111], ["N", 0.8358, 0.008, 0.0132], ["N", 0.6598, 0.1604, 0.0119], ["N", 0.8425, 0.4965, 0.0123], ["N", 0.9912, 0.824, 0.0128], ["N", 0.0023, 0.3329, 0.0112], ["Ga", 0.1647, 0.6676, 0.0497], ["Ga", 0.3338, 0.0002, 0.0483], ["Ga", 0.1717, 0.1704, 0.0501], ["Ga", 0.3326, 0.497, 0.0499], ["Ga", 0.5031, 0.8351, 0.0499], ["Ga", 0.4985, 0.3348, 0.0499], ["Ga", 0.6667, 0.6663, 0.0483], ["Ga", 0.83, 0.001, 0.0504], ["Ga", 0.6657, 0.1638, 0.0496], ["Ga", 0.8368, 0.5017, 0.0497], ["Ga", 0.999, 0.8282, 0.0503], ["Ga", 0.0005, 0.3336, 0.0483], ["N", 0.0, 0.5, 0.0617], ["N", 0.1667, 0.8333, 0.0617], ["N", 0.0, 0.0, 0.0617], ["N", 0.1667, 0.3333, 0.0617], ["N", 0.3333, 0.6667, 0.0617], ["N", 0.3333, 0.1667, 0.0617], ["N", 0.5, 0.5, 0.0617], ["N", 0.6667, 0.8333, 0.0617], ["N", 0.5, 0.0, 0.0617], ["N", 0.6667, 0.3333, 0.0617], ["N", 0.8333, 0.6667, 0.0617], ["N", 0.8333, 0.1667, 0.0617], ["Ga", 0.0, 0.5, 0.0989], ["Ga", 0.1667, 0.8333, 0.0989], ["Ga", 0.0, 0.0, 0.0989], ["Ga", 0.1667, 0.3333, 0.0989], ["Ga", 0.3333, 0.6667, 0.0989], ["Ga", 0.3333, 0.1667, 0.0989], ["Ga", 0.5, 0.5, 0.0989], ["Ga", 0.6667, 0.8333, 0.0989], ["Ga", 0.5, 0.0, 0.0989], ["Ga", 0.6667, 0.3333, 0.0989], ["Ga", 0.8333, 0.6667, 0.0989], ["Ga", 0.8333, 0.1667, 0.0989], ["N", 0.1667, 0.6667, 0.1111], ["N", 0.3333, 1.0, 0.1111], ["N", 0.1667, 0.1667, 0.1111], ["N", 0.3333, 0.5, 0.1111], ["N", 0.5, 0.8333, 0.1111], ["N", 0.5, 0.3333, 0.1111], ["N", 0.6667, 0.6667, 0.1111], ["N", 0.8333, 1.0, 0.1111], ["N", 0.6667, 0.1667, 0.1111], ["N", 0.8333, 0.5, 0.1111], ["N", 0.0, 0.8333, 0.1111], ["N", 1.0, 0.3333, 0.1111], ["Ga", 0.1667, 0.6667, 0.1484], ["Ga", 0.3333, 1.0, 0.1484], ["Ga", 0.1667, 0.1667, 0.1484], ["Ga", 0.3333, 0.5, 0.1484], ["Ga", 0.5, 0.8333, 0.1484], ["Ga", 0.5, 0.3333, 0.1484], ["Ga", 0.6667, 0.6667, 0.1484], ["Ga", 0.8333, 1.0, 0.1484], ["Ga", 0.6667, 0.1667, 0.1484], ["Ga", 0.8333, 0.5, 0.1484], ["Ga", 0.0, 0.8333, 0.1484], ["Ga", 1.0, 0.3333, 0.1484], ["N", 0.0, 0.5, 0.1606], ["N", 0.1667, 0.8333, 0.1606], ["N", 0.0, 0.0, 0.1606], ["N", 0.1667, 0.3333, 0.1606], ["N", 0.3333, 0.6667, 0.1606], ["N", 0.3333, 0.1667, 0.1606], ["N", 0.5, 0.5, 0.1606], ["N", 0.6667, 0.8333, 0.1606], ["N", 0.5, 0.0, 0.1606], ["N", 0.6667, 0.3333, 0.1606], ["N", 0.8333, 0.6667, 0.1606], ["N", 0.8333, 0.1667, 0.1606], ["Ga", 0.0, 0.5, 0.1979], ["Ga", 0.1667, 0.8333, 0.1979], ["Ga", 0.0, 0.0, 0.1979], ["Ga", 0.1667, 0.3333, 0.1979], ["Ga", 0.3333, 0.6667, 0.1979], ["Ga", 0.3333, 0.1667, 0.1979], ["Ga", 0.5, 0.5, 0.1979], ["Ga", 0.6667, 0.8333, 0.1979], ["Ga", 0.5, 0.0, 0.1979], ["Ga", 0.6667, 0.3333, 0.1979], ["Ga", 0.8333, 0.6667, 0.1979], ["Ga", 0.8333, 0.1667, 0.1979], ["N", 0.1667, 0.6667, 0.2101], ["N", 0.3333, 1.0, 0.2101], ["N", 0.1667, 0.1667, 0.2101], ["N", 0.3333, 0.5, 0.2101], ["N", 0.5, 0.8333, 0.2101], ["N", 0.5, 0.3333, 0.2101], ["N", 0.6667, 0.6667, 0.2101], ["N", 0.8333, 1.0, 0.2101], ["N", 0.6667, 0.1667, 0.2101], ["N", 0.8333, 0.5, 0.2101], ["N", 0.0, 0.8333, 0.2101], ["N", 1.0, 0.3333, 0.2101], ["H", 0.3333, 1.0, 0.2295], ["H", 0.1667, 0.1667, 0.2295], ["H", 0.3333, 0.5, 0.2295], ["H", 0.5, 0.8333, 0.2295], ["H", 0.6667, 0.6667, 0.2295], ["H", 0.6667, 0.1667, 0.2295], ["H", 0.8333, 0.5, 0.2295], ["H", 0.0, 0.8333, 0.2295], ["H", 1.0, 0.3333, 0.2295], ["Y", 0.6757, 0.9936, 0.9382], ["Sr", 0.3362, 0.0028, 0.938], ["Sr", 0.0211, 0.0164, 0.9532], ["O", 0.6495, 0.8345, 0.6342], ["Sr", 0.9135, 0.7103, 0.8242], ["O", 0.678, 0.6181, 0.8466], ["Y", 0.2977, 0.1375, 0.7228], ["Sr", 0.531, 0.5155, 0.7201], ["O", 0.4261, 0.4533, 0.5695], ["O", 0.3611, 0.7204, 0.5688], ["O", 0.8074, 0.1531, 0.8334], ["O", 0.7976, 0.7062, 0.735], ["Sr", 0.7647, 0.0496, 0.658], ["O", 0.555, 0.7973, 0.9162], ["Sr", 0.6649, 0.7771, 0.877], ["O", 0.0941, 0.7178, 0.7307], ["O", 0.898, 0.5021, 0.8441], ["Sr", 0.5356, 0.9299, 0.8264], ["Y", 0.1664, 0.8495, 0.7692], ["O", 0.0313, 0.0611, 0.5693], ["O", 0.5856, 0.1017, 0.9161], ["O", 0.9326, 0.362, 0.7194], ["Sr", 0.2155, 0.5586, 0.8806], ["Sr", 0.436, 0.912, 0.8869], ["O", 0.1692, 0.3968, 0.8456], ["O", 0.9336, 0.725, 0.6717], ["Sr", 0.6689, 0.3237, 0.9411], ["Sr", 0.8225, 0.9828, 0.5971], ["O", 0.9789, 0.5665, 0.6159], ["O", 0.7293, 0.2723, 0.7807], ["O", 0.231, 0.6493, 0.6797], ["Sr", 0.771, 0.2078, 0.8832], ["Y", 0.1501, 0.9975, 0.5916], ["O", 0.8558, 0.7517, 0.9038], ["O", 0.5987, 0.0046, 0.6923], ["O", 0.9545, 0.8697, 0.6175], ["Sr", 0.8737, 0.8889, 0.768], ["Y", 0.022, 0.1882, 0.8336], ["O", 0.5178, 0.1009, 0.8518], ["O", 0.4393, 0.6955, 0.7296], ["O", 0.0447, 0.4653, 0.5686], ["Sr", 0.6673, 0.6608, 0.938], ["O", 0.8052, 0.5951, 0.9646], ["O", 0.8624, 0.0831, 0.9094], ["O", 0.3576, 0.9981, 0.7432], ["O", 0.0638, 0.9157, 0.7964], ["O", 0.5958, 0.6426, 0.6808], ["Sr", 0.0868, 0.5014, 0.8107], ["Sr", 0.483, 0.3246, 0.5982], ["O", 0.7963, 0.0494, 0.7451], ["Sr", 0.4874, 0.1782, 0.7737], ["O", 0.8685, 0.4172, 0.9109], ["Sr", 0.8757, 0.5198, 0.7488], ["Sr", 0.7588, 0.5251, 0.8826], ["Y", 0.7487, 0.7115, 0.6497], ["O", 0.7473, 0.8736, 0.9654], ["Y", 0.9933, 0.8226, 0.7096], ["Sr", 0.841, 0.3264, 0.5964], ["Sr", 0.4147, 0.6544, 0.6562], ["O", 0.2384, 0.1664, 0.6198], ["Sr", 0.8449, 0.6495, 0.5917], ["Sr", 0.6846, 0.187, 0.7226], ["O", 0.8072, 0.184, 0.9642], ["Sr", 0.6723, 0.8487, 0.7111], ["O", 0.906, 0.9846, 0.6859], ["Sr", 0.0894, 0.0061, 0.6548], ["Sr", 0.2734, 0.0591, 0.8261], ["O", 0.0122, 0.6362, 0.7859], ["Sr", 0.452, 0.7799, 0.7709], ["Sr", 0.5087, 0.6618, 0.595], ["O", 0.1192, 0.7982, 0.5715], ["O", 0.5313, 0.2979, 0.7315], ["Sr", 0.3411, 0.6662, 0.9427], ["O", 0.7906, 0.1374, 0.5693], ["O", 0.1996, 0.111, 0.9224], ["O", 0.0832, 0.0002, 0.7401], ["O", 0.4556, 0.5253, 0.9646], ["O", 0.7121, 0.7882, 0.5679], ["O", 0.6918, 0.3876, 0.5714], ["Sr", 0.6949, 0.3088, 0.8266], ["O", 0.0673, 0.0358, 0.8491], ["O", 0.343, 0.1283, 0.5696], ["Sr", 0.0191, 0.9976, 0.8922], ["O", 0.6778, 0.9085, 0.7928], ["O", 0.5579, 0.4272, 0.9176], ["O", 0.3567, 0.9254, 0.7963], ["O", 0.4132, 0.2113, 0.9649], ["Sr", 0.0106, 0.5651, 0.6604], ["Sr", 0.2583, 0.3389, 0.775], ["O", 0.2743, 0.5577, 0.6178], ["O", 0.1309, 0.8715, 0.9651], ["Y", 0.8073, 0.1302, 0.7837], ["O", 0.0295, 0.2416, 0.7931], ["O", 0.1464, 0.2637, 0.965], ["O", 0.4458, 0.7375, 0.8576], ["O", 0.9195, 0.2021, 0.6251], ["O", 0.3221, 0.5622, 0.7928], ["O", 0.2584, 0.3257, 0.7269], ["Y", 0.171, 0.6411, 0.5929], ["Sr", 0.4298, 0.5235, 0.8303], ["O", 0.2383, 0.7623, 0.912], ["Sr", 0.1458, 0.312, 0.6043], ["Sr", 0.1871, 0.5385, 0.7198], ["Sr", 0.0012, 0.1687, 0.719], ["O", 0.3951, 0.2817, 0.8038], ["O", 0.2487, 0.4533, 0.917], ["Y", 0.3437, 0.3364, 0.9351], ["Sr", 0.0058, 0.663, 0.9341], ["Sr", 0.3465, 0.8709, 0.7032], ["O", 0.2158, 0.9952, 0.6917], ["Sr", 0.0095, 0.3298, 0.9359], ["O", 0.4784, 0.9311, 0.9647], ["O", 0.077, 0.5332, 0.9643], ["O", 0.6454, 0.558, 0.6201]]}, "structure_after_r2scan": {"lattice_angstrom": [[9.567, 5.524, 0.0], [-9.567, 5.524, 0.0], [0.0, 0.0, 52.506]], "sites_fractional": [["Ga", 0.0071, 0.494, 0.5356], ["Ga", 0.1605, 0.8263, 0.537], ["Ga", 0.0015, 0.0106, 0.5353], ["Ga", 0.1681, 0.3333, 0.5289], ["Ga", 0.3358, 0.6743, 0.5357], ["Ga", 0.3384, 0.1635, 0.5361], ["Ga", 0.4872, 0.4901, 0.5367], ["Ga", 0.6745, 0.8269, 0.5359], ["Ga", 0.501, 0.9987, 0.5299], ["Ga", 0.6672, 0.3406, 0.5379], ["Ga", 0.8306, 0.6659, 0.528], ["Ga", 0.825, 0.1594, 0.536], ["N", 0.165, 0.6657, 0.5225], ["N", 0.3286, 0.9907, 0.5225], ["N", 0.1742, 0.1687, 0.5216], ["N", 0.3308, 0.5054, 0.5217], ["N", 0.5094, 0.8351, 0.5224], ["N", 0.4999, 0.332, 0.5229], ["N", 0.6576, 0.654, 0.5214], ["N", 0.8323, 0.9981, 0.5221], ["N", 0.6637, 0.1721, 0.5226], ["N", 0.8403, 0.5006, 0.523], ["N", 0.9991, 0.8382, 0.523], ["N", 0.9953, 0.3243, 0.5218], ["Ga", 0.1665, 0.6668, 0.4857], ["Ga", 0.3316, 0.9987, 0.4851], ["Ga", 0.1681, 0.166, 0.4846], ["Ga", 0.3347, 0.5023, 0.4847], ["Ga", 0.5016, 0.8327, 0.485], ["Ga", 0.5004, 0.3335, 0.486], ["Ga", 0.6634, 0.6649, 0.4845], ["Ga", 0.833, 0.9998, 0.4855], ["Ga", 0.6673, 0.1689, 0.4853], ["Ga", 0.8341, 0.4978, 0.4852], ["Ga", 0.002, 0.836, 0.4851], ["Ga", 0.9981, 0.3319, 0.4847], ["N", 0.0, 0.5, 0.4727], ["N", 0.1667, 0.8333, 0.4727], ["N", 0.0, 0.0, 0.4727], ["N", 0.1667, 0.3333, 0.4727], ["N", 0.3333, 0.6667, 0.4727], ["N", 0.3333, 0.1667, 0.4727], ["N", 0.5, 0.5, 0.4727], ["N", 0.6667, 0.8333, 0.4727], ["N", 0.5, 0.0, 0.4727], ["N", 0.6667, 0.3333, 0.4727], ["N", 0.8333, 0.6667, 0.4727], ["N", 0.8333, 0.1667, 0.4727], ["Ga", 0.0, 0.5, 0.4354], ["Ga", 0.1667, 0.8333, 0.4354], ["Ga", 0.0, 0.0, 0.4354], ["Ga", 0.1667, 0.3333, 0.4354], ["Ga", 0.3333, 0.6667, 0.4354], ["Ga", 0.3333, 0.1667, 0.4354], ["Ga", 0.5, 0.5, 0.4354], ["Ga", 0.6667, 0.8333, 0.4354], ["Ga", 0.5, 0.0, 0.4354], ["Ga", 0.6667, 0.3333, 0.4354], ["Ga", 0.8333, 0.6667, 0.4354], ["Ga", 0.8333, 0.1667, 0.4354], ["N", 0.1667, 0.6667, 0.4233], ["N", 0.3333, 1.0, 0.4233], ["N", 0.1667, 0.1667, 0.4233], ["N", 0.3333, 0.5, 0.4233], ["N", 0.5, 0.8333, 0.4233], ["N", 0.5, 0.3333, 0.4233], ["N", 0.6667, 0.6667, 0.4233], ["N", 0.8333, 1.0, 0.4233], ["N", 0.6667, 0.1667, 0.4233], ["N", 0.8333, 0.5, 0.4233], ["N", 0.0, 0.8333, 0.4233], ["N", 1.0, 0.3333, 0.4233], ["Ga", 0.1667, 0.6667, 0.386], ["Ga", 0.3333, 1.0, 0.386], ["Ga", 0.1667, 0.1667, 0.386], ["Ga", 0.3333, 0.5, 0.386], ["Ga", 0.5, 0.8333, 0.386], ["Ga", 0.5, 0.3333, 0.386], ["Ga", 0.6667, 0.6667, 0.386], ["Ga", 0.8333, 1.0, 0.386], ["Ga", 0.6667, 0.1667, 0.386], ["Ga", 0.8333, 0.5, 0.386], ["Ga", 0.0, 0.8333, 0.386], ["Ga", 1.0, 0.3333, 0.386], ["N", 0.0, 0.5, 0.3738], ["N", 0.1667, 0.8333, 0.3738], ["N", 0.0, 0.0, 0.3738], ["N", 0.1667, 0.3333, 0.3738], ["N", 0.3333, 0.6667, 0.3738], ["N", 0.3333, 0.1667, 0.3738], ["N", 0.5, 0.5, 0.3738], ["N", 0.6667, 0.8333, 0.3738], ["N", 0.5, 0.0, 0.3738], ["N", 0.6667, 0.3333, 0.3738], ["N", 0.8333, 0.6667, 0.3738], ["N", 0.8333, 0.1667, 0.3738], ["Ga", 0.0, 0.5, 0.3365], ["Ga", 0.1667, 0.8333, 0.3365], ["Ga", 0.0, 0.0, 0.3365], ["Ga", 0.1667, 0.3333, 0.3365], ["Ga", 0.3333, 0.6667, 0.3365], ["Ga", 0.3333, 0.1667, 0.3365], ["Ga", 0.5, 0.5, 0.3365], ["Ga", 0.6667, 0.8333, 0.3365], ["Ga", 0.5, 0.0, 0.3365], ["Ga", 0.6667, 0.3333, 0.3365], ["Ga", 0.8333, 0.6667, 0.3365], ["Ga", 0.8333, 0.1667, 0.3365], ["N", 0.1667, 0.6667, 0.3243], ["N", 0.3333, 1.0, 0.3243], ["N", 0.1667, 0.1667, 0.3243], ["N", 0.3333, 0.5, 0.3243], ["N", 0.5, 0.8333, 0.3243], ["N", 0.5, 0.3333, 0.3243], ["N", 0.6667, 0.6667, 0.3243], ["N", 0.8333, 1.0, 0.3243], ["N", 0.6667, 0.1667, 0.3243], ["N", 0.8333, 0.5, 0.3243], ["N", 0.0, 0.8333, 0.3243], ["N", 1.0, 0.3333, 0.3243], ["H", 0.3333, 1.0, 0.3049], ["H", 0.1667, 0.1667, 0.3049], ["H", 0.3333, 0.5, 0.3049], ["H", 0.5, 0.8333, 0.3049], ["H", 0.6667, 0.6667, 0.3049], ["H", 0.6667, 0.1667, 0.3049], ["H", 0.8333, 0.5, 0.3049], ["H", 0.0, 0.8333, 0.3049], ["H", 1.0, 0.3333, 0.3049], ["Ga", 0.0148, 0.5081, 0.9973], ["Ga", 0.164, 0.8443, 0.9975], ["Ga", 0.001, 0.9995, 0.0095], ["Ga", 0.1652, 0.3272, 0.9979], ["Ga", 0.3337, 0.668, 0.0066], ["Ga", 0.3492, 0.1756, 0.9968], ["Ga", 0.4968, 0.5085, 0.9969], ["Ga", 0.6806, 0.8398, 0.9982], ["Ga", 0.4965, 0.9918, 0.9975], ["Ga", 0.6678, 0.3359, 0.0064], ["Ga", 0.8278, 0.6552, 0.9974], ["Ga", 0.8324, 0.1764, 0.9982], ["N", 0.1713, 0.6802, 0.0124], ["N", 0.3366, 0.0038, 0.0109], ["N", 0.1756, 0.1656, 0.0122], ["N", 0.3272, 0.4962, 0.0125], ["N", 0.5082, 0.8325, 0.0121], ["N", 0.5042, 0.3457, 0.0124], ["N", 0.6681, 0.6678, 0.0111], ["N", 0.8376, 0.0114, 0.013], ["N", 0.6599, 0.1627, 0.0122], ["N", 0.8424, 0.4984, 0.0123], ["N", 0.9914, 0.8257, 0.0127], ["N", 0.0037, 0.3365, 0.0113], ["Ga", 0.1653, 0.6684, 0.0495], ["Ga", 0.3339, 0.0007, 0.048], ["Ga", 0.1713, 0.1699, 0.0497], ["Ga", 0.3327, 0.4977, 0.0496], ["Ga", 0.5029, 0.8351, 0.0495], ["Ga", 0.4987, 0.3351, 0.0495], ["Ga", 0.6667, 0.6664, 0.0481], ["Ga", 0.8309, 0.0015, 0.0501], ["Ga", 0.6654, 0.1643, 0.0495], ["Ga", 0.8366, 0.5016, 0.0495], ["Ga", 0.9988, 0.8289, 0.0499], ["Ga", 0.0006, 0.334, 0.0483], ["N", 0.0, 0.5, 0.0617], ["N", 0.1667, 0.8333, 0.0617], ["N", 0.0, 0.0, 0.0617], ["N", 0.1667, 0.3333, 0.0617], ["N", 0.3333, 0.6667, 0.0617], ["N", 0.3333, 0.1667, 0.0617], ["N", 0.5, 0.5, 0.0617], ["N", 0.6667, 0.8333, 0.0617], ["N", 0.5, 0.0, 0.0617], ["N", 0.6667, 0.3333, 0.0617], ["N", 0.8333, 0.6667, 0.0617], ["N", 0.8333, 0.1667, 0.0617], ["Ga", 0.0, 0.5, 0.0989], ["Ga", 0.1667, 0.8333, 0.0989], ["Ga", 0.0, 0.0, 0.0989], ["Ga", 0.1667, 0.3333, 0.0989], ["Ga", 0.3333, 0.6667, 0.0989], ["Ga", 0.3333, 0.1667, 0.0989], ["Ga", 0.5, 0.5, 0.0989], ["Ga", 0.6667, 0.8333, 0.0989], ["Ga", 0.5, 0.0, 0.0989], ["Ga", 0.6667, 0.3333, 0.0989], ["Ga", 0.8333, 0.6667, 0.0989], ["Ga", 0.8333, 0.1667, 0.0989], ["N", 0.1667, 0.6667, 0.1111], ["N", 0.3333, 1.0, 0.1111], ["N", 0.1667, 0.1667, 0.1111], ["N", 0.3333, 0.5, 0.1111], ["N", 0.5, 0.8333, 0.1111], ["N", 0.5, 0.3333, 0.1111], ["N", 0.6667, 0.6667, 0.1111], ["N", 0.8333, 1.0, 0.1111], ["N", 0.6667, 0.1667, 0.1111], ["N", 0.8333, 0.5, 0.1111], ["N", 0.0, 0.8333, 0.1111], ["N", 1.0, 0.3333, 0.1111], ["Ga", 0.1667, 0.6667, 0.1484], ["Ga", 0.3333, 1.0, 0.1484], ["Ga", 0.1667, 0.1667, 0.1484], ["Ga", 0.3333, 0.5, 0.1484], ["Ga", 0.5, 0.8333, 0.1484], ["Ga", 0.5, 0.3333, 0.1484], ["Ga", 0.6667, 0.6667, 0.1484], ["Ga", 0.8333, 1.0, 0.1484], ["Ga", 0.6667, 0.1667, 0.1484], ["Ga", 0.8333, 0.5, 0.1484], ["Ga", 0.0, 0.8333, 0.1484], ["Ga", 1.0, 0.3333, 0.1484], ["N", 0.0, 0.5, 0.1606], ["N", 0.1667, 0.8333, 0.1606], ["N", 0.0, 0.0, 0.1606], ["N", 0.1667, 0.3333, 0.1606], ["N", 0.3333, 0.6667, 0.1606], ["N", 0.3333, 0.1667, 0.1606], ["N", 0.5, 0.5, 0.1606], ["N", 0.6667, 0.8333, 0.1606], ["N", 0.5, 0.0, 0.1606], ["N", 0.6667, 0.3333, 0.1606], ["N", 0.8333, 0.6667, 0.1606], ["N", 0.8333, 0.1667, 0.1606], ["Ga", 0.0, 0.5, 0.1979], ["Ga", 0.1667, 0.8333, 0.1979], ["Ga", 0.0, 0.0, 0.1979], ["Ga", 0.1667, 0.3333, 0.1979], ["Ga", 0.3333, 0.6667, 0.1979], ["Ga", 0.3333, 0.1667, 0.1979], ["Ga", 0.5, 0.5, 0.1979], ["Ga", 0.6667, 0.8333, 0.1979], ["Ga", 0.5, 0.0, 0.1979], ["Ga", 0.6667, 0.3333, 0.1979], ["Ga", 0.8333, 0.6667, 0.1979], ["Ga", 0.8333, 0.1667, 0.1979], ["N", 0.1667, 0.6667, 0.2101], ["N", 0.3333, 1.0, 0.2101], ["N", 0.1667, 0.1667, 0.2101], ["N", 0.3333, 0.5, 0.2101], ["N", 0.5, 0.8333, 0.2101], ["N", 0.5, 0.3333, 0.2101], ["N", 0.6667, 0.6667, 0.2101], ["N", 0.8333, 1.0, 0.2101], ["N", 0.6667, 0.1667, 0.2101], ["N", 0.8333, 0.5, 0.2101], ["N", 0.0, 0.8333, 0.2101], ["N", 1.0, 0.3333, 0.2101], ["H", 0.3333, 1.0, 0.2295], ["H", 0.1667, 0.1667, 0.2295], ["H", 0.3333, 0.5, 0.2295], ["H", 0.5, 0.8333, 0.2295], ["H", 0.6667, 0.6667, 0.2295], ["H", 0.6667, 0.1667, 0.2295], ["H", 0.8333, 0.5, 0.2295], ["H", 0.0, 0.8333, 0.2295], ["H", 1.0, 0.3333, 0.2295], ["Y", 0.6777, 0.0011, 0.9386], ["Sr", 0.335, 0.0112, 0.9375], ["Sr", 0.0189, 0.0333, 0.9509], ["O", 0.6308, 0.8419, 0.6322], ["Sr", 0.8566, 0.6651, 0.818], ["O", 0.6323, 0.5653, 0.8451], ["Y", 0.252, 0.1508, 0.7215], ["Sr", 0.4843, 0.5235, 0.7199], ["O", 0.4213, 0.4568, 0.5691], ["O", 0.3515, 0.7234, 0.5686], ["O", 0.7588, 0.1281, 0.8427], ["O", 0.7615, 0.7241, 0.7339], ["Sr", 0.7294, 0.0523, 0.656], ["O", 0.5609, 0.8079, 0.9158], ["Sr", 0.5998, 0.7104, 0.8768], ["O", 0.0535, 0.7327, 0.7274], ["O", 0.8828, 0.4982, 0.8429], ["Sr", 0.501, 0.916, 0.8262], ["Y", 0.1331, 0.8289, 0.7678], ["O", 0.0316, 0.0694, 0.5685], ["O", 0.5987, 0.1147, 0.9145], ["O", 0.8859, 0.3797, 0.711], ["Sr", 0.185, 0.5549, 0.8796], ["Sr", 0.4353, 0.9215, 0.8858], ["O", 0.1164, 0.3691, 0.8466], ["O", 0.8894, 0.7228, 0.6725], ["Sr", 0.6699, 0.3345, 0.9397], ["Sr", 0.8196, 0.9861, 0.5966], ["O", 0.9692, 0.5646, 0.6164], ["O", 0.6677, 0.2523, 0.7886], ["O", 0.1961, 0.6592, 0.6793], ["Sr", 0.8038, 0.2166, 0.8867], ["Y", 0.1492, 0.005, 0.5913], ["O", 0.8609, 0.7517, 0.9046], ["O", 0.5498, 0.0036, 0.6882], ["O", 0.9583, 0.8841, 0.6158], ["Sr", 0.8513, 0.9036, 0.7674], ["Y", 0.9671, 0.1639, 0.8331], ["O", 0.4381, 0.0639, 0.848], ["O", 0.3978, 0.6993, 0.7301], ["O", 0.0409, 0.4664, 0.569], ["Sr", 0.6742, 0.6721, 0.938], ["O", 0.803, 0.5948, 0.9647], ["O", 0.8839, 0.0967, 0.916], ["O", 0.2995, 0.0073, 0.742], ["O", 0.018, 0.8847, 0.7935], ["O", 0.5519, 0.651, 0.6805], ["Sr", 0.0464, 0.4833, 0.8101], ["Sr", 0.4786, 0.3311, 0.5984], ["O", 0.7459, 0.0773, 0.7399], ["Sr", 0.4411, 0.1737, 0.7737], ["O", 0.8822, 0.4329, 0.9107], ["Sr", 0.8389, 0.5371, 0.7422], ["Sr", 0.7711, 0.5341, 0.882], ["Y", 0.712, 0.714, 0.6521], ["O", 0.7462, 0.8799, 0.9656], ["Y", 0.9509, 0.8445, 0.7076], ["Sr", 0.8367, 0.3288, 0.5967], ["Sr", 0.3869, 0.6833, 0.656], ["O", 0.2325, 0.1769, 0.6186], ["Sr", 0.8378, 0.6568, 0.5944], ["Sr", 0.637, 0.1992, 0.7163], ["O", 0.8051, 0.1965, 0.9647], ["Sr", 0.6262, 0.8595, 0.7116], ["O", 0.8588, 0.9801, 0.6839], ["Sr", 0.0599, 0.0335, 0.6523], ["Sr", 0.2215, 0.0267, 0.8254], ["O", 0.9768, 0.6081, 0.7806], ["Sr", 0.4136, 0.7479, 0.7735], ["Sr", 0.5004, 0.6666, 0.5952], ["O", 0.1158, 0.8027, 0.5714], ["O", 0.4892, 0.3065, 0.7311], ["Sr", 0.3459, 0.6773, 0.9411], ["O", 0.7853, 0.14, 0.5691], ["O", 0.2039, 0.1224, 0.9212], ["O", 0.0335, 0.0336, 0.7366], ["O", 0.4599, 0.533, 0.9641], ["O", 0.7088, 0.7883, 0.5679], ["O", 0.6892, 0.3914, 0.5714], ["Sr", 0.647, 0.2822, 0.8331], ["O", 0.0232, 0.0198, 0.8478], ["O", 0.3454, 0.1326, 0.5695], ["Sr", 0.0104, 0.9937, 0.8915], ["O", 0.6486, 0.9095, 0.7905], ["O", 0.5594, 0.442, 0.9157], ["O", 0.3166, 0.8907, 0.7931], ["O", 0.4176, 0.2199, 0.9643], ["Sr", 0.9695, 0.5648, 0.6632], ["Sr", 0.1926, 0.306, 0.7729], ["O", 0.2689, 0.5662, 0.6173], ["O", 0.1325, 0.8824, 0.9651], ["Y", 0.7538, 0.1254, 0.7796], ["O", 0.9684, 0.2212, 0.7927], ["O", 0.1533, 0.2757, 0.9648], ["O", 0.4121, 0.7232, 0.8581], ["O", 0.9154, 0.1969, 0.6255], ["O", 0.2786, 0.5256, 0.793], ["O", 0.2144, 0.3412, 0.7243], ["Y", 0.1613, 0.6452, 0.5934], ["Sr", 0.3711, 0.4596, 0.8291], ["O", 0.2395, 0.7723, 0.9119], ["Sr", 0.1424, 0.3221, 0.6038], ["Sr", 0.153, 0.5438, 0.7188], ["Sr", 0.9549, 0.1817, 0.7145], ["O", 0.3236, 0.2511, 0.803], ["O", 0.2502, 0.4641, 0.9161], ["Y", 0.3447, 0.3463, 0.9338], ["Sr", 0.0092, 0.6745, 0.9342], ["Sr", 0.2942, 0.8794, 0.7023], ["O", 0.1729, 0.0112, 0.69], ["Sr", 0.0163, 0.3443, 0.9378], ["O", 0.4799, 0.9396, 0.9642], ["O", 0.0829, 0.5462, 0.965], ["O", 0.6339, 0.5643, 0.621]]}, "definitions": "The barrier for holes is the channel's valence edge less the insulator's, and that for electrons is the insulator's conduction edge less the channel's. By our own rule, the glass's valence edge passes over one filled level for every 20 anions, which in oxides usually puts it 0.2 to 0.7 eV under the highest, and with nitrogen can put it further. Its conduction edge passes over up to as many empty levels that are spread over fewer than ten atoms.", "run_times": ["r²SCAN and HSE06 on the channel's crystal (4 atoms): 11 s on 16 vCPUs (Intel Xeon).", "melt, quench and vibrations of the glass with PET-MAD, 6 runs (105 atoms): 1,446 to 1,739 s each on 4 vCPUs (AMD EPYC).", "r²SCAN relaxation of the glass in the DFT code, 6 runs (105 atoms): 186 to 586 s each on 16 vCPUs (Intel Xeon).", "levels of the glass in the DFT code, once with HSE06 and twice with dielectric-dependent PBE0, 6 runs (105 atoms): 464 to 1,148 s each on 16 vCPUs (Intel Xeon).", "melt and quench of the insulator on the channel with PET-MAD, 10 runs (282 atoms): 878 to 1,743 s each on 16 vCPUs (AMD EPYC, Intel Xeon).", "r²SCAN relaxation of the stack in the DFT code, 10 runs (372 atoms): 611 to 2,356 s each on 16 vCPUs (Intel Xeon)."]}